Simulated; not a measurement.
{"formula": "BaNpO3", "space_group": "Pm-3m", "property": "relaxed structure and formation energy", "method": {"name": "r²SCAN", "program": "dft", "known_error": "On compounds of Pa to Cm in our tests, with or without rVV10, it missed over 50 measured formation enthalpies by 0.07 to 0.08 eV per atom and 147 volumes by 2.2% on average."}, "notes": ["A learned potential took the relaxation's first steps, and DFT finished it. No distortion of lower symmetry was looked for, except any that an order of spins or orbitals brings, so the crystal may be unstable against one.", "The values with spin–orbit coupling rest on a further run, with no atom moved and the spins started along c. All the others leave it out. With Pa to Cm we haven't tested the coupling's effect on the formation energy against measurement, and it can differ much between functionals and between programs.", "The hull is built from a list of measured and predicted phases of these elements, in the same method. Most of those were relaxed by a learned potential and then loosely by DFT, which in a few left the potential's cell as it was.", "In our tests the cohesive energies of Th to Cm missed by up to 1 eV per atom.", "The formation energy is relative to bcc Ba, α-Np and O₂ molecules.", "A real form can lie above another if it is made at high pressure or temperature. DFT can also misrank two forms, as r²SCAN puts rutile above anatase, and hcp Co above bcc.", "A partly filled 5f shell has several states in r²SCAN, and a calculation can end in one that is up to 0.1 eV per atom above the lowest, with another gap and another ranking of the magnetic orders.", "The moments on neptunium are the spins alone, without the orbital moment, which opposes the spin and is usually as large or larger. The real moments on neptunium, and their order, may be quite different, or they may vanish.", "Neptunium has no stable isotope, so this crystal is radioactive.", "Its gap is called direct or indirect in the zone of the magnetic cell, which is twice as large as the crystal's primitive cell and folds its bands. r²SCAN puts the filled 5f levels of neptunium too high and the empty ones too low, so the real gap may be much wider than r²SCAN's, as it was by 1.5 to 2 eV in our tests of three dioxides.", "With spin–orbit coupling a gap in r²SCAN is usually too narrow, so it needn't be nearer the real one than the gap without.", "r²SCAN can choose the wrong magnetic order, or give one to a crystal that really has none."], "caution": "Some of these results are doubtful; see the notes after them.", "values": {"formation_energy_eV_per_atom": -3.389, "energy_above_hull_meV_per_atom": 44, "cohesive_energy_eV_per_atom": 6.37, "band_gap_eV": 1.06, "gap_is_direct": false, "least_direct_gap_eV": 1.33, "density_g_per_cm3": 8.05, "volume_Å3_per_atom": 17.43, "magnetic_order": "antiferromagnetic", "kind_of_order_is_decided_in_this_method": false, "net_moment_μB_per_formula_unit": 0.0, "formation_energy_with_spin_orbit_eV_per_atom": -3.393, "band_gap_with_spin_orbit_eV": 0.88, "dimensions_of_bonding": 3, "is_polar": false, "nearest_neighbours_Å": {"Np–O": 2.22, "Ba–O": 3.14}, "neighbours": {"Ba": "12 O at 3.14 Å [BaO₁₂ cuboctahedron]", "Np": "6 O at 2.22 Å [NpO₆ octahedron]", "O": "2 Np at 2.22 Å (180° apart) and 4 Ba at 3.14 Å"}, "shortest_distances_of_other_pairs_Å": {"Ba–Np": 3.84}, "lowest_mixture_of_other_formulas": [{"formula": "Ba3Np2O7", "space_group": "I4/mmm", "share_of_atoms": 0.8, "formation_energy_eV_per_atom": -3.297, "structure_is_from": "Alexandria"}, {"formula": "NpO2", "space_group": "Fm-3m", "share_of_atoms": 0.2, "formation_energy_eV_per_atom": -3.689, "structure_is_from": "the Materials Project"}], "energy_above_that_mixture_meV_per_atom": -14}, "structure": {"cell": {"a": 4.434}, "sites": [["Ba", "1a", 0, 0, 0], ["Np", "1b", 0.5, 0.5, 0.5], ["O", "3c", 0, 0.5, 0.5]], "relaxed_in": "r²SCAN", "before_relaxation": {"source": "a calculated one from the Materials Project", "space_group": "Pm-3m", "cell": {"a": 4.408}, "sites": [["Ba", "1a", 0, 0, 0], ["Np", "1b", 0.5, 0.5, 0.5], ["O", "3c", 0, 0.5, 0.5]]}}, "notes_on_the_results": {"notes": ["Through its 12 O, Ba shares faces with 6 Ba and 8 Np, and corners with 12 Ba. Through its 6 O, Np shares faces with 8 Ba, and corners with 6 Np (Np–O–Np 180°).", "The crystal lies 44 meV per atom above another structure of this formula, one built by analogy with a form of BaPuO₃, in space group Pnma. That structure has a formation energy of −3.433 eV per atom and 17.1 Å³ per atom, and is listed with 20 atoms in its primitive cell. On its own mesh of k-points, that structure's gap is 1.6 eV in r²SCAN (a full calculation may find another magnetic order, and a gap that differs by about 1 eV).", "The relaxed crystal is itself among the listed phases, one from the Materials Project, and the Materials Project or the COD lists a sample in its space group.", "The magnetic order is undecided, since the states that were compared may fill their orbitals differently.", "Against the structure on which the magnetic orders were first compared, the lowest one's relaxation strains the crystal by up to 1.7%."]}, "run_times": {"relaxation_and_ground_state": ["r²SCAN single point, 24 runs: from 4 s (5 atoms, 500 k-points, light settings) to 68 s (10 atoms, 250 k-points, spin-polarised, light settings) on 4 vCPUs (AMD EPYC), summing to 9.7 min.", "r²SCAN single point, 4 runs (10 atoms, spin-polarised): from 16 s (6×6×6 k-mesh) to 66 s (216 k-points) on 16 vCPUs (AMD EPYC), summing to 2.2 min.", "r²SCAN relaxation, 3 runs (spin-polarised): from 26 s (10 atoms, 4×4×4 k-mesh, 4 steps) to 51 s (5 atoms, 256 k-points, 5 steps) on 4 vCPUs (AMD EPYC), summing to 1.8 min.", "r²SCAN relaxation, 4 runs (10 atoms, spin-polarised): from 10 s (6×6×6 k-mesh, 2 steps) to 70 s (100 k-points, 6 steps) on 16 vCPUs (AMD EPYC), summing to 2.2 min.", "r²SCAN single point with band energies, 2 runs (10 atoms, 216 k-points, spin-polarised): 75 s (bands at 106 k-points) and 75 s (bands at 10 k-points) on 16 vCPUs (AMD EPYC).", "r²SCAN single point with band energies (10 atoms, 48 k-points, bands at 12 k-points, spin-polarised): 67 s on 4 vCPUs (AMD EPYC).", "r²SCAN+SOC single point with band energies, 2 runs (10 atoms, 48 k-points): 46 s (bands at 12 k-points) and 2.0 min (with a search for the band edges over many further k-points) on 16 vCPUs (AMD EPYC).", "Together these used 3.4 vCPU-hours."]}}